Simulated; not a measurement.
{"formula": "B8O", "space_group": "Cm", "property": "Raman spectrum", "method": {"name": "harmonic modes at Γ, from force constants, Born charges and Raman tensors by perturbation theory in r²SCAN, with Placzek's formula for a powder's areas at 532 nm and 300 K, off resonance", "program": "The DFT code, with our own scripts for the modes, their symmetries and their areas", "known_error": "In our tests on 40 insulators, half of 110 measured Raman lines were met within 1.4%, and nine in ten within 7%; the line of largest area was the one that is measured strongest in 8 of 10 crystals (whose spectra we took from memory), and no efficiency was set against a measured one."}, "notes": ["Strongest means of largest area. Widths aren't calculated, and a narrow line may stand taller.", "Only a few kinds of bond are examined in naming a mode's motion, so it may also stretch others.", "Polar modes are given at their transverse frequencies, with only the Raman area that is scattered within about 15 cm⁻¹ of those. Their longitudinal and oblique waves scatter at other frequencies, and are left out of the lines, the total and the shares.", "Stability away from Γ wasn't calculated.", "The remaining notes are on the crystal's structure and ground state.", "The gap in r²SCAN is typically 20 to 30% too narrow, by our tests."], "caution": "Some of these results are doubtful; see the notes after them.", "structure": {"cell": {"a": 8.77, "b": 5.301, "c": 9.117, "beta": 110.2}, "sites": [["B", "2a", 0, 0, 0], ["B", "2a", 0.0739, 0, 0.655], ["B", "2a", 0.2031, 0, 0.9864], ["B", "2a", 0.3724, 0, 0.1438], ["B", "2a", 0.4973, 0, 0.4758], ["B", "2a", 0.5792, 0, 0.1527], ["B", "2a", 0.7053, 0, 0.4829], ["B", "2a", 0.8664, 0, 0.6534], ["B", "4b", 0.0023, 0.2204, 0.2065], ["B", "4b", 0.0751, 0.2609, 0.9216], ["B", "4b", 0.0768, 0.2349, 0.4134], ["B", "4b", 0.2022, 0.1659, 0.8186], ["B", "4b", 0.2068, 0.3305, 0.3138], ["B", "4b", 0.3672, 0.3344, 0.8245], ["B", "4b", 0.3714, 0.1698, 0.3094], ["B", "4b", 0.4949, 0.2373, 0.7179], ["O", "2a", 0.1029, 0, 0.5047], ["O", "2a", 0.4654, 0, 0.6264], ["O", "2a", 0.6107, 0, 0.0067]], "relaxed_in": "r²SCAN", "starting_structure": "a calculated one from the Materials Project"}, "values": {"lines_allowed_by_symmetry": 78, "strongest_line_cm-1": 1172, "strongest_line_percent_of_area": 18, "strongest_line_efficiency_1e-9_per_cm_per_sr": 170, "total_efficiency_1e-9_per_cm_per_sr": 950, "lines": [{"frequency_cm-1": 249, "symmetry": "A″", "area_percent_of_strongest": 2, "kinetic_energy_and_motion": "B 89%"}, {"frequency_cm-1": 284, "symmetry": "A′", "area_percent_of_strongest": 2, "kinetic_energy_and_motion": "B 73%, O 27%"}, {"frequency_cm-1": 291, "symmetry": "A′", "area_percent_of_strongest": 6, "kinetic_energy_and_motion": "B 60%, O 40%"}, {"frequency_cm-1": 371, "symmetry": "A′", "area_percent_of_strongest": 5, "kinetic_energy_and_motion": "O 71%, B 29%"}, {"frequency_cm-1": 404, "symmetry": "A′", "area_percent_of_strongest": 8, "kinetic_energy_and_motion": "O 73%, B 27%"}, {"frequency_cm-1": 409, "symmetry": "A″", "area_percent_of_strongest": 3, "kinetic_energy_and_motion": "B 87%"}, {"frequency_cm-1": 445, "symmetry": "A′", "area_percent_of_strongest": 18, "kinetic_energy_and_motion": "B 77%, O 23%"}, {"frequency_cm-1": 490, "symmetry": "A″", "area_percent_of_strongest": 7, "kinetic_energy_and_motion": "B 86%"}, {"frequency_cm-1": 500, "symmetry": "A″", "area_percent_of_strongest": 2, "kinetic_energy_and_motion": "B 82%, O 18%"}, {"frequency_cm-1": 502, "symmetry": "A′", "area_percent_of_strongest": 9, "kinetic_energy_and_motion": "B 70%, O 30%"}, {"frequency_cm-1": 510, "symmetry": "A′", "area_percent_of_strongest": 9, "kinetic_energy_and_motion": "B 74%, O 26%"}, {"frequency_cm-1": 521, "symmetry": "A″", "area_percent_of_strongest": "<1", "kinetic_energy_and_motion": "B 99%; turns B₃O groups"}, {"frequency_cm-1": 541, "symmetry": "A″", "area_percent_of_strongest": 1, "kinetic_energy_and_motion": "B 100%"}, {"frequency_cm-1": 543, "symmetry": "A″", "area_percent_of_strongest": 3, "kinetic_energy_and_motion": "B 98%"}, {"frequency_cm-1": 544, "symmetry": "A′", "area_percent_of_strongest": 3, "kinetic_energy_and_motion": "B 90%"}, {"frequency_cm-1": 548, "symmetry": "A′", "area_percent_of_strongest": 4, "kinetic_energy_and_motion": "B 89%"}, {"frequency_cm-1": 555, "symmetry": "A″", "area_percent_of_strongest": 3, "kinetic_energy_and_motion": "B 96%"}, {"frequency_cm-1": 557, "symmetry": "A″", "area_percent_of_strongest": "<1", "kinetic_energy_and_motion": "B 96%"}, {"frequency_cm-1": 560, "symmetry": "A′", "area_percent_of_strongest": 2, "kinetic_energy_and_motion": "B 79%, O 21%"}, {"frequency_cm-1": 572, "symmetry": "A″", "area_percent_of_strongest": 5, "kinetic_energy_and_motion": "B 91%"}, {"frequency_cm-1": 583, "symmetry": "A′", "area_percent_of_strongest": 2, "kinetic_energy_and_motion": "B 81%, O 19%"}, {"frequency_cm-1": 593, "symmetry": "A′", "area_percent_of_strongest": 2, "kinetic_energy_and_motion": "B 94%"}, {"frequency_cm-1": 603, "symmetry": "A″", "area_percent_of_strongest": 4, "kinetic_energy_and_motion": "B 97%"}, {"frequency_cm-1": 606, "symmetry": "A″", "area_percent_of_strongest": 3, "kinetic_energy_and_motion": "B 93%"}, {"frequency_cm-1": 609, "symmetry": "A′", "area_percent_of_strongest": 2, "kinetic_energy_and_motion": "B 88%"}, {"frequency_cm-1": 629, "symmetry": "A″", "area_percent_of_strongest": "<1", "kinetic_energy_and_motion": "B 99%"}, {"frequency_cm-1": 633, "symmetry": "A′", "area_percent_of_strongest": 6, "kinetic_energy_and_motion": "B 93%"}, {"frequency_cm-1": 652, "symmetry": "A′", "area_percent_of_strongest": 3, "kinetic_energy_and_motion": "B 88%"}, {"frequency_cm-1": 661, "symmetry": "A′", "area_percent_of_strongest": 61, "kinetic_energy_and_motion": "B 94%"}, {"frequency_cm-1": 697, "symmetry": "A″", "area_percent_of_strongest": 3, "kinetic_energy_and_motion": "B 97%"}, {"frequency_cm-1": 706, "symmetry": "A′", "area_percent_of_strongest": 9, "kinetic_energy_and_motion": "B 94%"}, {"frequency_cm-1": 712, "symmetry": "A″", "area_percent_of_strongest": "<1", "kinetic_energy_and_motion": "B 79%, O 21%"}, {"frequency_cm-1": 717, "symmetry": "A″", "area_percent_of_strongest": 1, "kinetic_energy_and_motion": "B 86%"}, {"frequency_cm-1": 724, "symmetry": "A′", "area_percent_of_strongest": 3, "kinetic_energy_and_motion": "B 97%; stretches B–B"}, {"frequency_cm-1": 731, "symmetry": "A′", "area_percent_of_strongest": 1, "kinetic_energy_and_motion": "B 94%"}, {"frequency_cm-1": 752, "symmetry": "A″", "area_percent_of_strongest": 6, "kinetic_energy_and_motion": "B 99%"}, {"frequency_cm-1": 757, "symmetry": "A″", "area_percent_of_strongest": 2, "kinetic_energy_and_motion": "B 98%; stretches B–B"}, {"frequency_cm-1": 762, "symmetry": "A′", "area_percent_of_strongest": 6, "kinetic_energy_and_motion": "B 98%; stretches B–B"}, {"frequency_cm-1": 762, "symmetry": "A′", "area_percent_of_strongest": 7, "kinetic_energy_and_motion": "B 99%"}, {"frequency_cm-1": 770, "symmetry": "A′", "area_percent_of_strongest": 5, "kinetic_energy_and_motion": "B 98%; stretches B–B"}, {"frequency_cm-1": 770, "symmetry": "A″", "area_percent_of_strongest": "<1", "kinetic_energy_and_motion": "B 98%; stretches B–B"}, {"frequency_cm-1": 781, "symmetry": "A′", "area_percent_of_strongest": 3, "kinetic_energy_and_motion": "B 98%; stretches B–B"}, {"frequency_cm-1": 787, "symmetry": "A′", "area_percent_of_strongest": 13, "kinetic_energy_and_motion": "B 98%; stretches B–B"}, {"frequency_cm-1": 798, "symmetry": "A″", "area_percent_of_strongest": 4, "kinetic_energy_and_motion": "B 99%; stretches B–B"}, {"frequency_cm-1": 805, "symmetry": "A′", "area_percent_of_strongest": 15, "kinetic_energy_and_motion": "B 98%; stretches B–B"}, {"frequency_cm-1": 806, "symmetry": "A″", "area_percent_of_strongest": 3, "kinetic_energy_and_motion": "B 100%; stretches B–B"}, {"frequency_cm-1": 816, "symmetry": "A″", "area_percent_of_strongest": 2, "kinetic_energy_and_motion": "B 100%"}, {"frequency_cm-1": 820, "symmetry": "A′", "area_percent_of_strongest": 3, "kinetic_energy_and_motion": "B 99%; stretches B–B"}, {"frequency_cm-1": 822, "symmetry": "A″", "area_percent_of_strongest": 1, "kinetic_energy_and_motion": "B 92%"}, {"frequency_cm-1": 822, "symmetry": "A′", "area_percent_of_strongest": 5, "kinetic_energy_and_motion": "B 98%; stretches B–B"}, {"frequency_cm-1": 837, "symmetry": "A″", "area_percent_of_strongest": "<1", "kinetic_energy_and_motion": "B 92%; stretches B–B"}, {"frequency_cm-1": 849, "symmetry": "A′", "area_percent_of_strongest": 6, "kinetic_energy_and_motion": "B 100%; stretches B–B"}, {"frequency_cm-1": 855, "symmetry": "A′", "area_percent_of_strongest": 6, "kinetic_energy_and_motion": "B 87%; stretches B–B"}, {"frequency_cm-1": 863, "symmetry": "A″", "area_percent_of_strongest": 2, "kinetic_energy_and_motion": "B 87%; stretches B–B"}, {"frequency_cm-1": 872, "symmetry": "A″", "area_percent_of_strongest": "<1", "kinetic_energy_and_motion": "B 99%; stretches B–B"}, {"frequency_cm-1": 880, "symmetry": "A′", "area_percent_of_strongest": 1, "kinetic_energy_and_motion": "B 84%, O 16%"}, {"frequency_cm-1": 882, "symmetry": "A′", "area_percent_of_strongest": 9, "kinetic_energy_and_motion": "B 90%; stretches B–B"}, {"frequency_cm-1": 896, "symmetry": "A″", "area_percent_of_strongest": 2, "kinetic_energy_and_motion": "B 96%; stretches B–B"}, {"frequency_cm-1": 902, "symmetry": "A′", "area_percent_of_strongest": 1, "kinetic_energy_and_motion": "B 96%; stretches B–B"}, {"frequency_cm-1": 903, "symmetry": "A″", "area_percent_of_strongest": "<1", "kinetic_energy_and_motion": "B 75%, O 25%"}, {"frequency_cm-1": 919, "symmetry": "A′", "area_percent_of_strongest": 2, "kinetic_energy_and_motion": "B 97%; stretches B–B"}, {"frequency_cm-1": 919, "symmetry": "A″", "area_percent_of_strongest": "<1", "kinetic_energy_and_motion": "B 95%; bends B₃O groups"}, {"frequency_cm-1": 935, "symmetry": "A′", "area_percent_of_strongest": 3, "kinetic_energy_and_motion": "B 96%; stretches B–B"}, {"frequency_cm-1": 1041, "symmetry": "A′", "area_percent_of_strongest": "<1", "kinetic_energy_and_motion": "B 74%, O 26%; stretches B–O antisymmetrically"}, {"frequency_cm-1": 1055, "symmetry": "A″", "area_percent_of_strongest": "<1", "kinetic_energy_and_motion": "B 74%, O 26%; stretches B–O antisymmetrically"}, {"frequency_cm-1": 1070, "symmetry": "A′", "area_percent_of_strongest": 2, "kinetic_energy_and_motion": "B 97%; stretches B–O"}, {"frequency_cm-1": 1089, "symmetry": "A″", "area_percent_of_strongest": "<1", "kinetic_energy_and_motion": "B 70%, O 30%; stretches B–O antisymmetrically"}, {"frequency_cm-1": 1090, "symmetry": "A′", "area_percent_of_strongest": "<1", "kinetic_energy_and_motion": "B 73%, O 27%; stretches B–O antisymmetrically"}, {"frequency_cm-1": 1107, "symmetry": "A″", "area_percent_of_strongest": "<1", "kinetic_energy_and_motion": "B 72%, O 28%; stretches B–O antisymmetrically"}, {"frequency_cm-1": 1118, "symmetry": "A′", "area_percent_of_strongest": 6, "kinetic_energy_and_motion": "B 99%; stretches B–B"}, {"frequency_cm-1": 1120, "symmetry": "A′", "area_percent_of_strongest": 3, "kinetic_energy_and_motion": "B 94%; stretches B–B"}, {"frequency_cm-1": 1125, "symmetry": "A″", "area_percent_of_strongest": 11, "kinetic_energy_and_motion": "B 99%; stretches B–B"}, {"frequency_cm-1": 1135, "symmetry": "A′", "area_percent_of_strongest": 68, "kinetic_energy_and_motion": "B 98%; stretches B–B"}, {"frequency_cm-1": 1136, "symmetry": "A″", "area_percent_of_strongest": 16, "kinetic_energy_and_motion": "B 98%; stretches B–B"}, {"frequency_cm-1": 1142, "symmetry": "A′", "area_percent_of_strongest": 8, "kinetic_energy_and_motion": "B 93%; stretches B–O"}, {"frequency_cm-1": 1151, "symmetry": "A′", "area_percent_of_strongest": 37, "kinetic_energy_and_motion": "B 94%; stretches B–B"}, {"frequency_cm-1": 1165, "symmetry": "A′", "area_percent_of_strongest": 6, "kinetic_energy_and_motion": "B 85%; stretches B–B"}, {"frequency_cm-1": 1172, "symmetry": "A′", "area_percent_of_strongest": 100, "kinetic_energy_and_motion": "B 99%; stretches B–B"}], "optical_modes_by_where_symmetry_allows_them": {"Raman and infrared": "44A′ + 34A″"}, "mean_electronic_permittivity": 6.35}, "ground_state": {"method": "r²SCAN", "program": "dft", "energy_above_hull_meV_per_atom": 20, "magnetic_order": "none"}, "notes_on_the_results": {"notes": ["The line at 1135 cm⁻¹ is 68% as strong as the strongest, so the calculation's error could make them change places.", "In the vibration at 1172 cm⁻¹, with the largest move of an atom taken as 0.1 Å, the first-order changes of length include −0.01 to +0.03 Å for B–O (1.45 to 1.49 Å long, and changing most at 1.46) and −0.10 to +0.19 Å for B–B (1.67 to 1.84 Å long, and changing most at 1.67).", "For the three strongest lines, the sites with at least 15% of the kinetic energy are: B3 (30%), B4 (24%) and B12 (19%) in the A′ line at 1172 cm⁻¹; B8 (18%) and B7 (17%) in the A′ line at 1135 cm⁻¹; B9 (33%) and B1 (25%) in the A′ line at 661 cm⁻¹. An element's sites are numbered in the structure's order.", "With a least direct gap of only 2.91 eV in r²SCAN, the Raman strengths are rough, and in our test a gap of 1.2 eV gave ZnO the wrong strongest line. They grow fast as a gap narrows, so any error in the gap shows in them, and a laser of 2.33 eV that is near the real gap, or above it, gives other strengths, by resonance."]}, "run_times": {"this_property": ["r²SCAN DFPT Γ-point phonons, permittivity and Born charges with their ground state (27 atoms, 75 k-points, further k-points of its own for the field's response): 65 s on 16 vCPUs (AMD EPYC).", "r²SCAN DFPT Raman tensors and χ⁽²⁾ with their ground state (27 atoms, 75 k-points, further k-points of its own for the field's response): 2.3 min on 16 vCPUs (AMD EPYC).", "Together these used 54 vCPU-minutes."]}}